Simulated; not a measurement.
{"formula": "BaLa2MgO5", "space_group": "Immm", "property": "Seebeck coefficient against doping and temperature", "of": {"carriers": "electrons"}, "method": {"name": "Boltzmann equation at a constant relaxation time, on HSE06's bands with spin–orbit coupling, as our own script fitted them to its levels and r²SCAN's", "program": "The DFT code and BoltzTraP2 26.3.1", "known_error": "In our only tests with gaps over 1 eV in r²SCAN, on three oxides and TiCoSb, whose gaps reach 2.2 eV, it fell short of all 14 measured coefficients, typically by a third."}, "notes": ["BoltzTraP2 interpolated the bands from 216 k-points that symmetry leaves distinct, and misses further points near the edges by about 1 meV.", "Each mass is that of one parabolic band with as many electrons and the same conductivity or Seebeck coefficient.", "The values without an axis are for grains of all orientations side by side.", "While one sign of carrier conducts, the coefficient depends on how the relaxation time changes with energy, and not on its length. The second set of values has scattering in proportion to the density of states, which in doped crystals missed measurements by more, nearly always falling short, and sometimes had the wrong sign.", "The highest power factor is sought among the dopings of 10¹⁷ to 10²¹ per cm³ that give the coefficient the carriers' own sign, and leave the Fermi level within 0.5 eV of the gap.", "Doping only moves the Fermi level in the static crystal's bands, which is crude at 10²¹ per cm³. Phonon drag and polarons are left out, and whether the crystal can be so doped or so heated isn't calculated.", "The remaining notes are on the crystal's structure and ground state.", "The gap in r²SCAN is typically 20 to 30% too narrow, by our tests."], "values": {"net_doping_per_cm3": [1e+18, 1e+19, 1e+20, 1e+21], "seebeck_coefficient_microvolt_per_K": {"300 K": [-494, -298, -128, -40], "600 K": [-595, -398, -212, -76], "900 K": [-656, -458, -266, -107]}, "seebeck_coefficient_with_scattering_by_density_of_states_microvolt_per_K": {"300 K": [-437, -243, -79, -24], "600 K": [-530, -333, -151, -47], "900 K": [-590, -392, -204, -69]}, "seebeck_coefficient_by_axis_microvolt_per_K": {"a": {"300 K": [-474, -278, -104, -53], "600 K": [-574, -377, -195, -98], "900 K": [-653, -456, -269, -135]}, "b": {"300 K": [-496, -300, -129, -38], "600 K": [-596, -399, -212, -73], "900 K": [-655, -458, -265, -103]}, "c": {"300 K": [-497, -302, -132, -38], "600 K": [-599, -402, -214, -74], "900 K": [-658, -460, -267, -103]}}, "conductivity_over_relaxation_time_1e18_per_ohm_m_s": {"300 K": [0.031, 0.31, 3.0, 25], "600 K": [0.029, 0.29, 2.8, 25], "900 K": [0.027, 0.27, 2.7, 24]}, "conductivity_over_relaxation_time_by_axis_1e18_per_ohm_m_s": {"a": {"300 K": [0.013, 0.13, 1.1, 7.3], "600 K": [0.01, 0.098, 0.89, 7.7], "900 K": [0.0088, 0.087, 0.84, 8.1]}, "b": {"300 K": [0.031, 0.31, 3.0, 25], "600 K": [0.03, 0.3, 2.9, 25], "900 K": [0.028, 0.28, 2.7, 24]}, "c": {"300 K": [0.05, 0.5, 4.9, 42], "600 K": [0.048, 0.48, 4.7, 42], "900 K": [0.046, 0.46, 4.5, 41]}}, "fermi_level_above_the_conduction_band_bottom_eV": {"300 K": [-0.08, -0.02, 0.07, 0.29], "600 K": [-0.23, -0.1, 0.03, 0.28], "900 K": [-0.39, -0.21, -0.02, 0.27]}, "conductivity_mass_in_electron_masses": {"300 K": [0.9, 0.9, 0.94, 1.1], "600 K": [0.97, 0.97, 1.0, 1.1], "900 K": [1.0, 1.0, 1.0, 1.2]}, "seebeck_mass_in_electron_masses": {"300 K": [1.0, 1.0, 1.1, 1.3], "600 K": [1.1, 1.1, 1.1, 1.3], "900 K": [1.2, 1.2, 1.2, 1.3]}, "highest_power_factor_over_relaxation_time_1e10_W_per_m_K2_s": {"300 K": 4.9, "600 K": 16, "900 K": 28}, "doping_at_that_power_factor_per_cm3": {"300 K": 1e+20, "600 K": 4e+20, "900 K": 7e+20}, "seebeck_coefficient_at_that_power_factor_microvolt_per_K": {"300 K": -111, "600 K": -117, "900 K": -132}, "gap_of_these_bands_eV": 4.02}, "structure": {"cell": {"a": 3.89, "b": 6.054, "c": 11.904}, "sites": [["Ba", "2a", 0, 0, 0], ["La", "4j", 0.5, 0, 0.2959], ["Mg", "2c", 0.5, 0.5, 0], ["O", "2d", 0.5, 0, 0.5], ["O", "8l", 0, 0.241, 0.3584]], "relaxed_in": "r²SCAN", "starting_structure": "a calculated one, made by putting other elements into a structure from the Materials Project or the Crystallography Open Database and relaxing it with the learned potential PET-OMat"}, "ground_state": {"method": "r²SCAN", "program": "dft", "energy_above_hull_meV_per_atom": 20, "magnetic_order": "none"}, "notes_on_the_results": {"notes": ["The bands are r²SCAN's, corrected by a fit to HSE06's own levels at 50 k-points. Near the edges the fit misses a point that is left out of it by about 2 meV, on average.", "The bands have a gap of 4.02 eV, against a gap of 3.04 eV in r²SCAN with spin–orbit coupling. HSE06 places f bands only roughly, so these results would be unreliable if the narrow f bands of La lay near a band edge, which this calculation doesn't tell.", "Within 0.3 eV of their bottom, the conduction bands have minima at the zone-boundary point k = (0, 0, 1) (one valley). Here k is in the reciprocal axes of the conventional cell. Valleys with a barrier of under 15 meV between them count as one."]}, "run_times": {"this_property": ["r²SCAN+SOC single point with band energies, 4 runs (9 atoms, 64 k-points): from 5 s (bands at 25 k-points) to 13 s (bands at 140 k-points) on 16 vCPUs (AMD EPYC), summing to 31 s.", "r²SCAN+SOC single point with band energies, 2 runs (9 atoms, 64 k-points): 15 s (bands at 12 k-points) and 16 s (bands at 7 k-points) on 4 vCPUs (Intel Xeon).", "Gaussian-process model of a hybrid's correction to the bands, 3 runs: 1 to 2 s each on 4 vCPUs, summing to 5 s.", "HSE06+SOC single point with band energies, 2 runs (9 atoms, 45 k-points, light settings): 42 s (bands at 17 k-points) and 54 s (bands at 21 k-points) on 16 vCPUs (AMD EPYC).", "BoltzTraP2, band interpolation and Boltzmann transport (9 atoms, 9 bands, 216 irreducible k-points): 6 s on 4 vCPUs (AMD EPYC).", "BoltzTraP2, band interpolation and search for valleys (9 atoms, 9 bands, 216 irreducible k-points): 3 s on 4 vCPUs (AMD EPYC).", "Together these used 37 vCPU-minutes."]}}